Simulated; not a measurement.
{"formula": "Na2InCrO4", "space_group": "P2/m", "property": "magnetic ordering temperature, exchange couplings and magnons", "method": {"name": "r²SCAN+U (U = 1 eV on Cr) fit to collinear orders' energies, with a classical Monte Carlo", "program": "The DFT code and UppASD 6.0.2", "known_error": "On oxides and fluorides with a U it was mostly too low, and came within a quarter of the measured ordering temperature for 7 of 9 in our first test but only 1 of 11 in a second, where it gave 0.1 to 2 times the measured one, and it was far too high for a ferromagnetic iodide."}, "notes": ["The couplings are from the energies of collinear orders, with the relaxed crystal held. 20 runs were made, in cells of up to 32 atoms. The k-meshes have 24 to 60 points.", "The magnons are from linear spin-wave theory without anisotropy.", "The Curie–Weiss temperature is much rougher than an ordering temperature, and can have the wrong sign where couplings compete.", "A coupling's neighbours are the number of such pairs that an atom of its first site has, on average.", "With the same couplings, quantum spins S would have mean-field and Curie–Weiss temperatures (S + 1)/S times as large as these classical ones.", "With a U the couplings and magnons may still be too strong. Classical spins order too low, which can hide that in the temperature.", "The remaining notes are on the crystal's structure and ground state.", "In our tests on oxides, the gap in r²SCAN with a U missed measured ones by 0.5 eV on average, and was about as often too wide as too narrow.", "r²SCAN+U can choose the wrong magnetic order, or give one to a crystal that really has none."], "caution": "Some of these results are doubtful; see the notes after them.", "values": {"neel_temperature_K": 17, "mean_field_temperature_K": 43, "curie_weiss_temperature_K": 23, "model_keeps_the_order": true, "magnon_bandwidth_meV": 14, "fastest_magnon_speed_km_per_s": 1.4, "slowest_magnon_speed_km_per_s": 0.16, "mean_spins_with_what_they_induce_μB": {"Cr": 3.0}, "chief_couplings": [{"pair": "Cr–Cr", "distance_Å": 3.12, "neighbours": 2, "spins": "parallel", "J_meV": 4.72}, {"pair": "Cr–Cr", "distance_Å": 5.41, "neighbours": 2, "spins": "opposed", "J_meV": -0.64}, {"pair": "Cr–Cr", "distance_Å": 6.24, "neighbours": 2, "spins": "parallel", "J_meV": -0.39}, {"pair": "Cr–Cr", "distance_Å": 6.24, "neighbours": 4, "spins": "opposed", "J_meV": -0.3}, {"pair": "Cr–Cr", "distance_Å": 6.46, "neighbours": 6, "spins": "67% opposed", "J_meV": -0.02}]}, "structure": {"cell": {"a": 5.415, "b": 3.117, "c": 5.663, "beta": 108.69}, "sites": [["Na", "1a", 0, 0, 0], ["Na", "1e", 0.5, 0.5, 0], ["In", "1f", 0, 0.5, 0.5], ["Cr", "1g", 0.5, 0, 0.5], ["O", "2m", 0.2547, 0, 0.7097], ["O", "2n", 0.2831, 0.5, 0.2985]], "relaxed_in": "r²SCAN+U (U = 1 eV on Cr)", "starting_structure": "a calculated one from the Alexandria database"}, "ground_state": {"method": "r²SCAN+U", "program": "dft", "energy_above_hull_meV_per_atom": 42, "magnetic_order": "antiferromagnetic"}, "notes_on_the_results": {"notes": ["They are fitted to E = −Σ J e·e over pairs of unit vectors, so a positive J favours parallel spins. There are 7 couplings, out to 6.5 Å, which take in those of longer bonds. Of the couplings, 1 is too small to tell from none, and taken as none. The fit misses the energies by 0.03 meV per spin, where those energies span 11 meV per spin.", "All of one atom's couplings add up to: Cr +11.2 meV. In such a sum each counts as positive where it favours this order. In the model, parallel spins lie 2.6 meV per spin above this order, with the structure held.", "In the model this order is stable against every small turn, so no spiral, canting or other order lies lower.", "In one direction its order has next to no stiffness, since its layers or chains are hardly coupled or since couplings cancel, and a lone layer or chain of such spins never quite orders. So the Monte Carlo's figure is only an estimate: the temperature at which the order spreads across the finite sample that was simulated, or across one of its layers. Whether and where the real crystal orders would depend on its anisotropy and on quantum fluctuations, which are left out."]}, "run_times": {"this_property": ["r²SCAN+U single point, 14 runs (16 atoms, spin-polarised): from 15 s to 30 s (both of those: 60 k-points) on 4 vCPUs (Intel Xeon), summing to 6.0 min.", "r²SCAN+U single point, 6 runs (32 atoms, spin-polarised): from 5 s (24 k-points) to 17 s (36 k-points) on 16 vCPUs (Intel Xeon), summing to 67 s.", "UppASD, classical Heisenberg Monte Carlo temperature scan with the model's ground state and spin waves (2 spins and 16 couplings per cell, supercells of some thousands of spins): 28 s on 16 vCPUs (AMD EPYC).", "Together these used 49 vCPU-minutes."]}}